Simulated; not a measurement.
{"formula": "CsTl2F3", "space_group": "Pmc2_1", "property": "Bader charges", "method": {"name": "r²SCAN+rVV10, with Bader's analysis of the density", "program": "our DFT code", "known_error": "In our tests on over 100 crystals, our DFT code's and VASP's mean charges of an element differed by 0.01 e in the median, and by about 0.3 e at most, in perchlorates, where our DFT code's match a calculation with all the electrons."}, "notes": ["A Bader charge is not an oxidation state: in a salt it's usually smaller, and in an alloy it also counts how the atoms share the space.", "Our own script averages the atoms' charges, and gives any maximum of the density on a bond between two like atoms of a non-metal or metalloid to those atoms.", "The values leave out spin–orbit coupling.", "The remaining notes are on the crystal's structure and ground state.", "Without spin–orbit coupling, the gap in r²SCAN+rVV10 of a halide of Tl or Pb is typically about 10% too narrow.", "With spin–orbit coupling a gap in r²SCAN+rVV10 is usually too narrow, so it needn't be nearer the real one than the gap without."], "caution": "The crystal's structure or ground state is in some doubt; see the notes after the results.", "structure": {"cell": {"a": 3.666, "b": 10.257, "c": 7.396}, "sites": [["Cs", "2a", 0, 0.0251, 0], ["Tl", "2a", 0, 0.3238, 0.3196], ["Tl", "2b", 0.5, 0.3639, 0.7731], ["F", "2a", 0, 0.3284, -0.0061], ["F", "2b", 0.5, 0.168, 0.2697], ["F", "2b", 0.5, 0.1438, 0.7272]], "relaxed_in": "r²SCAN+rVV10", "starting_structure": "a calculated one from the Alexandria database"}, "values": {"mean_charges_e": {"Cs": 0.9, "Tl": 0.75, "F": -0.8}, "mean_basin_volumes_Å3": {"Cs": 30.3, "Tl": 30.4, "F": 16.0}}, "ground_state": {"method": "r²SCAN+rVV10", "program": "our DFT code", "energy_above_hull_meV_per_atom": 35, "magnetic_order": "none"}, "notes_on_the_results": {"notes": ["The remaining notes are on the crystal's structure and ground state.", "The crystal's relaxation moved far from the starting structure."]}, "run_times": {"this_property": ["Our DFT code, r²SCAN+rVV10 single point with Bader charges (12 atoms, 144 k-points): 35 s on 4 vCPUs (Intel Xeon)."]}}